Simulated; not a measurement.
{"formula": "LiCdPO4", "space_group": "Pna2_1", "property": "band gap", "method": {"name": "HSE06, without phonons or spin–orbit coupling, but for the values that name the coupling", "program": "dft"}, "notes": ["Coordinates of k are in the reciprocal axes of the conventional cell."], "values": {"band_gap_eV": 5.23, "gap_type": "indirect, but nearly direct", "valence_top_at": "zone-boundary point k = (0, 0.5, 0.5)", "conduction_bottom_at": "Γ", "least_direct_gap_eV": 5.24, "least_direct_gap_at": "Γ", "band_gap_with_spin_orbit_eV": 5.23}, "structure": {"cell": {"a": 10.711, "b": 4.8, "c": 6.305}, "sites": [["Li", "4a", 0.0066, 0.0278, 0], ["Cd", "4a", 0.2166, 0.5489, 0.2638], ["P", "4a", 0.0874, 0.6082, 0.7682], ["O", "4a", 0.0462, 0.2706, 0.2658], ["O", "4a", 0.0917, 0.291, 0.7742], ["O", "4a", 0.1541, 0.7445, 0.9621], ["O", "4a", 0.1542, 0.7349, 0.5707]], "relaxed_in": "r²SCAN", "starting_structure": "a measured one from the Crystallography Open Database"}, "ground_state": {"method": "r²SCAN", "program": "dft", "energy_above_hull_meV_per_atom": 0, "band_gap_eV": 4.07, "magnetic_order": "none"}, "notes_on_the_results": {"notes": ["Spin–orbit coupling doesn't change the gap in r²SCAN on this structure, and so is taken not to change HSE06's."], "on_the_method": {"known_error": "In our tests on crystals other than halides to which it gave 4 to 6 eV, HSE06 missed 14 measured band gaps by 0.4 eV on average, nearly always too narrow, and 28 edges of absorption by as much, either way."}}, "run_times": {"this_property": ["HSE06 single point with band energies (28 atoms, 16 k-points, bands at 4 k-points): 33 s on 16 vCPUs (AMD EPYC).", "r²SCAN+SOC single point with band energies (28 atoms, 36 k-points, with a search for the band edges over many further k-points): 1.8 min on 16 vCPUs (AMD EPYC).", "Together these used 38 vCPU-minutes.", "Of these, the runs added for a study of the band edges with spin–orbit coupling (methods run: r²SCAN+SOC) used 29 vCPU-minutes.", "A calculation may also rest on runs that weren't added for it."]}}